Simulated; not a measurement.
{"formula": "Al2GeSe", "space_group": "I-42d", "property": "surface energy and band edges", "of": {"face": "(1 1 0)", "termination": "Al2GeSe, with Al2GeSe at 2.02 Å beneath it as cut"}, "method": {"name": "r²SCAN on a slab, with HSE06 for the band edges that are marked so", "program": "dft", "known_error": "In our tests on ten faces, ionisation energies were on average 0.4 eV off in HSE06 and 0.8 in r²SCAN, and up to 1.1 and 1.7 too low (MgO), and seven faces' affinities 0.3 and 0.4 eV off on average, and up to 0.9 and 1.2; the surface energy is untested."}, "notes": ["The band edges are the crystal's own, and leave out the face's states in the gap.", "The cut breaks 4.3 Al–Ge (2.43 Å) and 4.3 Al–Se (2.55 Å) bonds per nm², for the two new faces together.", "The slab is bare and stoichiometric. A learned potential (PET-OMat) chose its cut and starting positions, from which r²SCAN relaxed it, with its middle held. A reconstruction may have been missed.", "The remaining notes are on the crystal's structure and ground state.", "The gap in r²SCAN is typically 20 to 30% too narrow, by our tests."], "values": {"surface_energy_J_per_m2": 0.73, "ionisation_energy_eV": 5.28, "electron_affinity_eV": 3.75, "ionisation_energy_hse06_eV": 5.46, "electron_affinity_hse06_eV": 3.65, "gap_at_face_eV": 1.07, "empty_surface_states_below_conduction_bottom_eV": 0.46, "tensile_surface_stress_averaged_over_directions_N_per_m": 0.7, "outer_atoms_move_out_from_slab_middle_A": {"Al": {"least": -0.56, "greatest": -0.43}, "Se": 0.01, "Ge": 0.44}}, "structure": {"cell": {"a": 5.723, "c": 11.576}, "sites": [["Al", "8d", 0.2317, 0.25, 0.125], ["Ge", "4a", 0, 0, 0], ["Se", "4b", 0, 0, 0.5]], "relaxed_in": "r²SCAN", "starting_structure": "a calculated one from the Alexandria database", "slab": {"atoms": 40, "thickness_A": 20.2, "surface_cell": {"a": 7.06, "b": 7.06, "gamma": 110.1}}}, "ground_state": {"method": "r²SCAN", "program": "dft", "energy_above_hull_meV_per_atom": 13, "magnetic_order": "none"}, "run_times": {"this_property": ["The learned potential PET-OMat, first guess at the structure, which DFT may not use (8 atoms): 10 s on 4 vCPUs (AMD EPYC).", "The learned potential PET-OMat, screening and relaxations of candidate slabs, 3 runs (at most 128 atoms): from 77 s (1 face) to 5.5 min (13 faces) on 16 vCPUs (AMD EPYC), summing to 8.2 min.", "r²SCAN relaxation in a fixed cell, 11 runs (cell with vacuum): from 18 s (24 atoms, 9 k-points, 6 steps) to 2.6 min (64 atoms, 21 k-points, 6 steps) on 16 vCPUs (AMD EPYC), summing to 12 min.", "r²SCAN single point, 10 runs: from 12 s (8 atoms, 54 k-points) to 1.9 min (8 atoms, 1,040 k-points) on 4 vCPUs, summing to 6.8 min.", "r²SCAN single point, 18 runs: from 15 s (40 atoms, 9 k-points, cell with vacuum) to 3.9 min (64 atoms, 50 k-points, cell with vacuum) on 16 vCPUs (AMD EPYC), summing to 18 min.", "r²SCAN single point with band energies, 4 runs (cell with vacuum): from 42 s (40 atoms, 9 k-points, bands at 20 k-points) to 2.0 min (64 atoms, 15 k-points, bands at 18 k-points) on 16 vCPUs (AMD EPYC), summing to 4.9 min.", "r²SCAN single point with band energies (8 atoms, 75 k-points, bands at 1 k-point): 12 s on 4 vCPUs (Intel Xeon).", "HSE06 single point with band energies (8 atoms, 75 k-points, bands at 6 k-points): 26 s on 16 vCPUs (AMD EPYC).", "HSE06 single point, 5 runs (cell with vacuum): from 2.2 min (24 atoms, 4 k-points) to 72 min (48 atoms, 6 k-points) on 16 vCPUs (AMD EPYC), summing to 2.5 h.", "Together these used 52 vCPU-hours.", "These runs were for 6 cuts of its faces together."]}}